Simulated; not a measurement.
{"formula": "LiAcOS", "space_group": "P4/nmm", "property": "effective masses", "method": {"name": "r²SCAN without spin–orbit coupling or phonons, as the bare bands' conductivity masses, averaged over each edge's carriers at 300 K", "program": "The DFT code and BoltzTraP2 26.3.1", "known_error": "In our tests against HSE06 with spin–orbit coupling, r²SCAN's mean masses were 8% off for the electrons of 12 semiconductors and 13% off for the holes of nine, which were mostly too light."}, "notes": ["A carrier's mass is the harmonic mean over directions.", "The distance to the next band is the least at one k-point, among the states within 0.1 eV of the edge.", "Spin–orbit coupling on its heavy atoms can change the masses markedly.", "Spin–orbit coupling splits a degenerate valence top, and can make the holes' density-of-states mass lighter.", "The remaining notes are on the crystal's structure and ground state.", "The gap in r²SCAN is typically 20 to 30% too narrow, by our tests."], "values": {"electron_mass_mₑ": 0.55, "electron_masses_by_direction_mₑ": {"in the ab plane": 0.45, "along c": 0.98}, "electron_density_of_states_mass_mₑ": 0.57, "effective_density_of_conduction_states_at_300_K_per_cm3": 1.1e+19, "conduction_bottom_at": "Γ", "distance_to_the_next_conduction_band_eV": 0.46, "hole_mass_mₑ": 1.9, "hole_masses_by_direction_mₑ": {"in the ab plane": 1.9, "along c": 1.9}, "hole_density_of_states_mass_mₑ": 3.3, "effective_density_of_valence_states_at_300_K_per_cm3": 1.5e+20, "valence_top_at": "Γ", "distance_to_the_next_valence_band_eV": 0.0}, "structure": {"origin_choice": 2, "cell": {"a": 4.128, "c": 8.915}, "sites": [["Li", "2a", 0.75, 0.25, 0], ["Ac", "2c", 0.25, 0.25, 0.352], ["O", "2b", 0.75, 0.25, 0.5], ["S", "2c", 0.25, 0.25, 0.8467]], "relaxed_in": "r²SCAN", "starting_structure": "a calculated one from the Alexandria database"}, "ground_state": {"method": "r²SCAN", "program": "dft", "energy_above_hull_meV_per_atom": 0, "magnetic_order": "none"}, "notes_on_the_results": {"notes": ["Two bands meet at the valence top, to within 5 meV."]}, "run_times": {"this_property": ["r²SCAN single point with band energies, 3 runs (8 atoms, 64 k-points): from 4 s (bands at 33 k-points) to 13 s (bands at 148 k-points) on 4 vCPUs (AMD EPYC), summing to 24 s.", "r²SCAN single point with band energies, 3 runs (8 atoms, 64 k-points): from 7 s (bands at 249 k-points) to 8 s (bands at 320 k-points) on 16 vCPUs (AMD EPYC), summing to 23 s.", "BoltzTraP2, band interpolation and Boltzmann transport (8 atoms, 4 bands, 452 irreducible k-points): 16 s on 4 vCPUs (Intel Xeon).", "Together these used 8.8 vCPU-minutes."]}}